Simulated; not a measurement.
{"formula": "ZnSiN2", "space_group": "I-42d", "property": "refractive index and optical absorption", "method": {"name": "r²SCAN by independent particles, moved to HSE06's gap, without excitons, local fields, phonons or spin–orbit coupling", "program": "dft", "known_error": "In our tests on 54 crystals with direct gaps over 1.2 eV, it missed the refractive index measured below the gap by 3% on average, while Abbe numbers were about a quarter too high, and absorption near the edge was often only half the measured."}, "notes": ["The remaining notes are on the crystal's structure and ground state.", "The gap in r²SCAN is typically 20 to 30% too narrow, by our tests."], "values": {"refractive_index_at_long_wavelengths": 2.13, "electronic_permittivity": 4.52, "refractive_index_at_589_nm": 2.17, "refractive_index_at_589_nm_by_polarisation": {"across c": 2.18, "along c": 2.15}, "birefringence_at_long_wavelengths": 0.024, "birefringence_at_589_nm": 0.025, "abbe_number": 39, "onset_of_direct_absorption_at_1_per_μm_eV": 4.86, "onset_above_band_gap_eV": 0.27, "onset_of_direct_absorption_at_10_per_μm_eV": 5.84, "direct_absorption_at_589_nm_per_μm": 0, "efficiency_of_an_ideal_solar_cell_0.5_μm_thick_by_direct_absorption_percent": 0.0}, "measured": ["Measured on ZnSiN2 (Pna21): refractive index 2.179 (film, at 676.4 nm, in the basal plane, TE min guided mode, assumed to be n_x).", "Measured on ZnSiN2 (Pna21): refractive index 2.205 (film, at 676.4 nm, along c, TE max guided mode, assumed to be n_z).", "Measured on ZnSiN2 (Pna21): refractive index 2.18 (film, at 676.4 nm, in the basal plane, TM guided mode, assumed to be n_y)."], "structure": {"cell": {"a": 4.441, "c": 8.299}, "sites": [["Zn", "4a", 0, 0, 0], ["Si", "4b", 0, 0, 0.5], ["N", "8d", 0.3062, 0.25, 0.125]], "relaxed_in": "r²SCAN", "starting_structure": "a calculated one from the Alexandria database"}, "ground_state": {"method": "r²SCAN", "program": "dft", "energy_above_hull_meV_per_atom": 7, "magnetic_order": "none"}, "notes_on_the_results": {"notes": ["Every transition is moved up by 0.85 eV, which makes the least direct gap 4.76 eV, as in HSE06. The band gap in HSE06 is 4.59 eV, and without phonons nothing is absorbed between the two.", "The transition across r²SCAN's least direct gap, at Γ, is allowed: its Kane energy 2|p|²/m is 2.93 eV, as a mean over polarisations (0.00 across c and 8.8 along c).", "Some polarisation reaches 1 per μm at 4.78 eV, and at 5.05 eV all of them do, a spread of 0.27 eV. By axis, it is first reached at 5.05 eV across c and 4.78 eV along c.", "Up to 12 eV, the mean ε₂, smoothed, has peaks of 6.1 at 7.8 eV, 5.7 at 9.1 eV and 6.6 at 10.5 eV.", "The onsets share the error of HSE06's gap. In our tests on crystals other than halides to which it gave 4 to 6 eV, HSE06 missed 14 measured band gaps by 0.4 eV on average, nearly always too narrow, and 28 edges of absorption by as much, either way.", "The remaining notes are on the crystal's structure and ground state.", "The crystal lies 7 meV per atom above another structure of this formula, one from the Materials Project in space group Pna2_1."]}, "run_times": {"this_property": ["HSE06 single point with band energies (8 atoms, 75 k-points, bands at 2 k-points): 10 s on 16 vCPUs (AMD EPYC).", "r²SCAN single point with independent-particle optics, 2 runs (8 atoms, 200 k-points): 7 s (1 k-point for the optics, 14 empty bands) and 41 s (21 empty bands) on 4 vCPUs (AMD EPYC).", "Together these used 5.9 vCPU-minutes."]}}